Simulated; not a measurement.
{"formula": "NbV2O7", "space_group": "Pa-3", "property": "surface energy and work function", "of": {"face": "(1 0 0)", "termination": "O, with V at 1.63 Å beneath it as cut"}, "method": {"name": "r²SCAN on a slab", "program": "dft", "known_error": "In our r²SCAN tests on four faces of Fe and Ni, work functions were 0.25 to 1.0 eV too low, and Fe's mean surface energy matched measurement; other magnets' are untested."}, "notes": ["The slab was started in the crystal's magnetic order, and no other was tried at the face.", "The surface stress is rough: in our test on one face of a metal, it went from 0.8 to 1.9 N/m with the mesh and the thickness.", "The cut isn't flat, but goes round some atoms.", "The cut breaks 5.2 Nb–O (1.98 Å) bonds per nm², for the two new faces together.", "The slab's atoms weren't shaken in DFT, so any distortion that orders the orbitals at the face may have been missed. In our tests with a U on six faces whose ions have a choice of orbitals, shaking lowered two surface energies, by 12 and 23%.", "The slab is bare and stoichiometric. A learned potential (PET-OMat) chose its cut and starting positions, from which r²SCAN relaxed it, with its middle held. A reconstruction may have been missed, and no other thickness was tried.", "The remaining notes are on the crystal's structure and ground state.", "Without a U, r²SCAN can turn an insulating oxide or halide with moments into a metal.", "r²SCAN can give a metal moments that are too large, or that the real one lacks, and can choose the wrong order."], "caution": "Some of these results are doubtful; see the notes after them.", "values": {"surface_energy_J_per_m2": 0.56, "work_function_eV": 5.75, "tensile_surface_stress_averaged_over_directions_N_per_m": 0.7, "outer_atoms_move_out_from_slab_middle_A": {"O": -0.19}}, "structure": {"cell": {"a": 8.745}, "sites": [["Nb", "4a", 0, 0, 0], ["V", "8c", 0.384, 0.384, 0.384], ["O", "4b", 0.5, 0.5, 0.5], ["O", "24d", 0.0631, 0.697, 0.4078]], "relaxed_in": "r²SCAN", "starting_structure": "a calculated one from the Alexandria database", "slab": {"atoms": 80, "thickness_A": 17.5, "surface_cell": {"a": 8.75, "b": 8.75, "gamma": 90.0}}}, "ground_state": {"method": "r²SCAN", "program": "dft", "energy_above_hull_meV_per_atom": 34, "magnetic_order": "ferromagnetic", "kind_of_order_is_decided_in_this_method": false}, "notes_on_the_results": {"notes": ["Relaxed in a learned potential, the crystal itself gains a little by distorting, which may have lowered this surface energy by up to 0.03 J/m².", "In r²SCAN+U (U = 1 eV on V) the crystal is a metal. Here it's relaxed and cut without the U, which our slabs keep only for closed shells, or for magnets with a clear gap. The slab's d or f electrons may still have settled in other orbitals than the crystal's, which isn't checked directly.", "The remaining notes are on the crystal's structure and ground state.", "The magnetic order is undecided, since the lowest states are too close to rank with confidence.", "The ground state's Fermi level lies about 0.8 eV above a gap of about 2.2 eV, with 4 electrons between them for every 40 atoms."]}, "run_times": {"this_property": ["The learned potential PET-OMat, first guess at the structure, which DFT may not use (40 atoms): 21 s on 4 vCPUs (AMD EPYC).", "The learned potential PET-OMat, screening and relaxations of candidate slabs, 5 runs: from 9 s (at most 96 atoms) to 15 min (at most 172 atoms, 5 faces) on 16 vCPUs, summing to 27 min.", "r²SCAN relaxation in a fixed cell, 2 runs (80 atoms, spin-polarised, cell with vacuum): 4.6 min (25 k-points, 7 steps) and 4.7 min (15 k-points, 8 steps) on 16 vCPUs (AMD EPYC).", "r²SCAN single point, 3 runs (spin-polarised): from 2.6 min (40 atoms, 392 k-points) to 5.2 min (80 atoms, 35 k-points, cell with vacuum) on 16 vCPUs, summing to 11 min.", "r²SCAN single point (40 atoms, 385 k-points, spin-polarised): 7 s on one H100 GPU.", "r²SCAN relaxation in a fixed cell (120 atoms, 9 k-points, spin-polarised, cell with vacuum, 9 steps): 8.4 min on 16 vCPUs (Intel Xeon).", "r²SCAN single point, 2 runs (spin-polarised): 5.8 min (40 atoms, 325 k-points) and 9.9 min (120 atoms, 25 k-points, cell with vacuum) on 16 vCPUs (Intel Xeon).", "Together these used 19 vCPU-hours and 7 s of an H100.", "These runs were for 3 cuts of its faces together."]}}